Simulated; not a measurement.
{"formula": "YPd6Cu6", "space_group": "Immm", "property": "Bader charges", "method": {"name": "r²SCAN, with Bader's analysis of the density", "program": "our DFT code", "known_error": "In our tests on over 100 crystals, our DFT code's and VASP's mean charges of an element differed by 0.01 e in the median, and by about 0.3 e at most, in perchlorates, where our DFT code's match a calculation with all the electrons."}, "notes": ["Sites are numbered by element in the order of the structure's list, and are given only where an element's atoms differ by 0.05 e or more.", "A Bader charge is not an oxidation state: in a salt it's usually smaller, and in an alloy it also counts how the atoms share the space.", "Our own script averages the atoms' charges, and gives any maximum of the density on a bond between two like atoms of a non-metal or metalloid to those atoms.", "Electrons between the atoms, as in an electride, count as an atom's unless the density has a maximum there."], "structure": {"cell": {"a": 4.938, "b": 8.551, "c": 8.751}, "sites": [["Y", "2a", 0, 0, 0], ["Pd", "4g", 0, 0.3428, 0], ["Pd", "4h", 0, 0.311, 0.5], ["Pd", "4i", 0, 0, 0.3468], ["Cu", "4j", 0.5, 0, 0.2373], ["Cu", "8k", 0.25, 0.25, 0.25]], "relaxed_in": "r²SCAN", "starting_structure": "a calculated one from the Alexandria database"}, "values": {"mean_charges_e": {"Y": 1.84, "Pd": -0.38, "Cu": 0.07}, "charges_of_unlike_sites_e": {"Pd1": -0.32, "Pd2": -0.49, "Pd3": -0.33}, "mean_basin_volumes_Å3": {"Y": 14.1, "Pd": 16.9, "Cu": 11.5}}, "ground_state": {"method": "r²SCAN", "program": "our DFT code", "energy_above_hull_meV_per_atom": 2, "magnetic_order": "none"}, "run_times": {"this_property": ["Our DFT code, r²SCAN single point with Bader charges (13 atoms, 500 k-points): 20 s on 16 vCPUs (AMD EPYC)."]}}